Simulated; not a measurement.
{"formula": "KNiPO4·H2O", "space_group": "Pmn2_1", "property": "surface energy and band edges", "of": {"face": "(1 1 0)", "termination": "H (out of KH), with O at 0.72 Å, H at 1.29 Å, O at 1.61 Å, K (out of KH) at 1.85 Å and Ni at 1.98 Å beneath it as cut"}, "method": {"name": "r²SCAN+U (U = 2.4 eV on Ni) on a slab, with HSE06 for the band edges that are marked so", "program": "dft", "known_error": "Magnets with a gap are untested, and on ten faces of other crystals ionisation energies were on average 0.8 eV too low in r²SCAN and 0.4 eV off in HSE06, and up to 1.7 and 1.1 too low. No slab in those tests had a U."}, "notes": ["The slab was started in the crystal's magnetic order, and no other was tried at the face.", "The band edges are the crystal's own, and leave out the face's states in the gap.", "The moments are sizes, for each element's outermost atoms, however deep those lie. Each is within a sphere whose radius is about 0.4 of its atom's shortest bond, so a change in that bond at the face changes the value by that alone.", "The cut isn't flat, but goes round some atoms.", "The cut breaks 8.6 K–O (2.82 to 3.14 Å) and 8.6 Ni–O (2.06 to 2.11 Å) bonds per nm², besides 4.3 H···O (1.96 Å) hydrogen bonds, for the two new faces together.", "With a U, the d or f electrons at a face may have several states, and no other was sought.", "The slab is bare and stoichiometric. A learned potential (PET-OMat) chose its cut and starting positions, from which r²SCAN+U relaxed it, with its middle held. A reconstruction may have been missed.", "The remaining notes are on the crystal's structure and ground state.", "In our tests on oxides of divalent Mn or Ni, the gap in r²SCAN with a U was mostly too narrow, by up to 1.8 eV.", "r²SCAN+U can choose the wrong magnetic order, or give one to a crystal that really has none."], "caution": "Some of these results are doubtful; see the notes after them.", "structure": {"cell": {"a": 5.544, "b": 8.208, "c": 4.723}, "sites": [["K", "2a", 0, 0.0459, 0], ["Ni", "2a", 0, 0.4837, 0.1341], ["H", "4b", 0.1403, 0.308, 0.5515], ["P", "2a", 0, 0.7104, 0.5596], ["O", "2a", 0, 0.2911, 0.4296], ["O", "2a", 0, 0.6814, 0.8792], ["O", "2a", 0, 0.8916, 0.4966], ["O", "4b", 0.2221, 0.6243, 0.4155]], "relaxed_in": "r²SCAN+U (U = 2.4 eV on Ni)", "starting_structure": "a calculated one from the Materials Project", "slab": {"atoms": 120, "thickness_A": 27.6, "surface_cell": {"a": 4.72, "b": 9.91, "gamma": 90.0}}}, "values": {"surface_energy_J_per_m2": 0.6, "ionisation_energy_eV": 6.01, "electron_affinity_eV": 1.75, "ionisation_energy_hse06_eV": 6.72, "electron_affinity_hse06_eV": 1.19, "gap_at_face_eV": 3.24, "filled_surface_states_above_valence_top_eV": 0.22, "empty_surface_states_below_conduction_bottom_eV": 0.8, "tensile_surface_stress_averaged_over_directions_N_per_m": -0.4, "outer_atoms_move_out_from_slab_middle_A": {"H": 0.63}, "moment_within_spheres_of_topmost_atoms_μB": {"Ni": 1.62}, "their_moment_within_spheres_in_the_crystal_μB": {"Ni": 1.72}}, "ground_state": {"method": "r²SCAN+U", "program": "dft", "energy_above_hull_meV_per_atom": 0, "magnetic_order": "antiferromagnetic"}, "notes_on_the_results": {"notes": ["Relaxing moves O atoms by up to 2.0 Å, so the values are of a face that has rearranged, and may no longer end as it was cut.", "Another cut of this face gives 0.5 J/m²."]}, "run_times": {"this_property": ["The learned potential PET-OMat, first guess at the structure, which DFT may not use (40 atoms): 16 s on 4 vCPUs (AMD EPYC).", "The learned potential PET-OMat, screening and relaxations of candidate slabs, 4 runs: from 2.9 min (at most 96 atoms, 1 face) to 14 min (at most 200 atoms, 9 faces) on 16 vCPUs, summing to 26 min.", "r²SCAN+U relaxation in a fixed cell, 8 runs (spin-polarised, cell with vacuum): from 61 s (80 atoms, 4 k-points, 8 steps) to 5.7 min (120 atoms, 8 k-points, 8 steps) on 16 vCPUs, summing to 20 min.", "r²SCAN+U single point, 15 runs (spin-polarised): from 22 s (40 atoms, 30 k-points) to 3.3 min (120 atoms, 15 k-points, cell with vacuum) on 16 vCPUs, summing to 21 min.", "r²SCAN+U single point with band energies, 6 runs (spin-polarised): from 10 s (40 atoms, 16 k-points, bands at 1 k-point) to 8.2 min (120 atoms, 10 k-points, bands at 18 k-points, cell with vacuum) on 16 vCPUs, summing to 24 min.", "HSE06 single point with band energies (40 atoms, 16 k-points, bands at 2 k-points, spin-polarised): 2.2 min on 16 vCPUs (AMD EPYC).", "HSE06 single point, 4 runs (80 atoms, spin-polarised, cell with vacuum): from 3.5 min to 8.3 min (both of those: 6 k-points) on 16 vCPUs, summing to 24 min.", "Together these used 31 vCPU-hours.", "These runs were for 4 cuts of its faces together."]}}